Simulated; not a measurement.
{"subject": "A step of wet etching: the Si–H bond of Si(SiH₃)(CH₃)(OH)–H, attacked in water by HF, with 3 further water molecules", "context": "The cluster is a free molecule that stands for one site of silicon with carbon, with no lattice to hold it. The etchant is met in dilute HF. Clusters and etchants are crossed systematically, so this needn't be a workable etch, and one step's rate isn't a film's etch rate.", "cluster_smiles": "C[Si:1](O)([SiH3])[H:2]", "etchant_smiles": "[FH:3]", "numbered_atoms": "1 is the centre, 2 leaves it, and 3 or an atom like it attacks. Protons on N, O, S and halogens are free to move, so the names are of the starting forms.", "total_charge": 0, "method": {"search": "A learned potential (OrbMol-v2), with a correction for the solvent that we fitted to DFT, searched at random for the complexes, intermediates and saddles, with protons passing directly or by way of the other molecules. It kept only paths on which the named etchant breaks the named bond, though a water may bind the centre too, and which leave the cluster's other bonds whole. So an attack by another of the molecules, on another bond or on a capping group may be faster. Most of that search ran on a quicker network that we taught to copy the potential, which then refined the lowest. All structures are closed shells, so no path by way of radicals, or of the solid's own electrons and holes, was searched.", "structures_and_vibrations": "B3LYP-D4 in PySCF, in a C-PCM continuum of water with SMD's radii (but at least 2 Å for metals), then converged the lowest candidates, followed each saddle downhill to both its ends by relaxations in short steps, and gave the vibrations, by differences of its forces. Its basis is def2-SVP on H to F, and def2-TZVP on heavier atoms without the main groups' f functions, with diffuse functions on N, chalcogens and halogens. Every structure, vibration and energy here is from DFT or beyond. ", "energies": "Final energies are single points by PySCF, in the def2-TZVPD basis with density fitting, in SMD's continuum of water at 25 °C, with SMD18's radii for Br and I and at least 2 Å for each metal. Elements past Kr have def2's scalar-relativistic core potentials, and there is no other relativity, no spin–orbit coupling and no counterpoise correction. The second continuum is C-PCM, with 1.2 times the van der Waals radii (1.32 Å for H, and at least 2.4 Å for metals) and no surface tensions. The values in a vacuum are on the same structures. There most ions with two or more negative charges don't bind their last electrons, which only the basis holds in. CCSD(T) is a composite estimate of its basis limit in a vacuum, with ωB97M-V's solvation energy added: Hartree–Fock in quadruple zeta, MP2's correlation extrapolated from triple and quadruple zeta (both by PySCF), and Psi4's DLPNO-CCSD(T) less its local MP2 in triple zeta, with its normal cut-offs, but for a tight one on pairs and looser ones on triples. The bases are jun-cc-pV(n+d)Z for H, B to F and Al to Cl, cc-pwCVnZ for the d block, and aug-cc-pwCVnZ less its highest diffuse shell for the heavier p block, with core potentials from Cu on. The d block's outer cores and the heavier p block's d shells are correlated, and other cores are frozen. On 14 small reactions of ours, the local approximation was 0.014 eV (0.6% of their mean size) from canonical CCSD(T) on average, and at most 0.04 eV (3%), and bound every complex a little too weakly.", "charges_and_bond_orders": "Charges, Wiberg's bond orders (both in intrinsic atomic orbitals) and frontier levels are ωB97M-V's in SMD. Atoms are numbered by their lines in that point's own structure, and angles are in degrees.", "free_energies": "A free energy adds to each method's energy the zero-point and thermal terms of a rigid rotor and harmonic oscillator, with Grimme's free-rotor entropy for soft modes, at 1 mol/L. Each state is the lowest arrangement that was found for it, with no symmetry number or entropy of conformers, so values are for one bond. Changes of conformer and of hydrogen bonds, the moves of protons away from an intermediate's centre or within the reactants' and products' complexes, and a metal's uptake of water are all taken to be fast.", "barriers_and_rates": "The barrier is the largest rise in free energy along the path, from the separate reactants, their complex, or any intermediate that is reached before that rise's top. B3LYP-D4, with estimated thermal terms, judges which minima off the path are so reached. But where such a minimum seemed deep enough to raise the barrier, and its way in lay within about 30 kJ/mol of that top, ωB97M-V at 25 °C settles it for all methods. Every method's barrier is along the path that is lowest by ωB97M-V, which needn't be its own lowest. Rates are Eyring's, with no tunnelling or recrossing. The continuum is that of pure water at 25 °C at every temperature, which is a rough stand-in for a hot or concentrated bath, and its own entropy is counted in the energy. Bringing molecules together costs a gas's entropy here, so a barrier from the separate reactants probably grows too fast with temperature, by roughly 15 kJ/mol in 100 K, and these rates give no reliable activation energy."}, "known_errors": "These calculations missed their check against measurements, in every method. On 31 measured rates of molecules in water, ωB97M-V's barriers are 13 kJ/mol (17%) off on average, which is over a hundredfold in rate. It orders 49 of 53 clearly different pairs of molecules' rates rightly, but its differences are about as far off as the measured ones are large. Against 19 etch rates of Si, Ge and their compounds, each taken as one site's barrier, it's 27 kJ/mol (30%) off, and orders only 16 of 21 clear pairs rightly, so it doesn't predict selectivities. Its 22 activation energies are 30 kJ/mol (51%) too low on average. No molecule tested an oxidation, fluoride's attack on Si, or any bond of Si or Ge but Si–O, and nothing tested HfO₂, ZrO₂, a low-k film or any III–V compound but AlN. For Si–Si and Si–H bonds, ωB97M-V's barriers are 4 kJ/mol (5%) off on average against five etch rates of silicon, in baths with no oxidant. In our own tests, three new searches in place of the one, with an earlier and less thorough way of following them up, moved 102 barriers by 4 kJ/mol (6%) on average, 13 of them by over 10, and by at most 26. Converging and vibrating the structures again in a triple-zeta basis on every atom moved 21 smaller cases' barriers by 1.2 kJ/mol (1.4%) on average, and by at most 4. The forces leave out the grid's response. Adding it, on a finer grid, moved 34 structures' free energies by 0.3 kJ/mol on average (0.4% of a typical barrier), and by at most 3.", "separate_reactants": {"about": "The zero of every level is the cluster alone at 1 mol/L, and the etchant together with its waters at 1 mol/L, each in the continuum.", "cluster": {"centre": "Si2", "centre's_charge": 1.09, "centre's_neighbours": [{"atoms": "Si2–H8", "group": "H, which leaves", "length_ang": 1.492, "bond_order": 0.89, "charge": -0.19}, {"atoms": "Si2–C1", "group": "CH₃", "length_ang": 1.858, "bond_order": 0.88, "charge": -0.9, "angle_from_the_leaving_atom": 110}, {"atoms": "Si2–O3", "group": "OH", "length_ang": 1.675, "bond_order": 0.73, "charge": -0.91, "hydrogen_bonds_accepted": 0, "angle_from_the_leaving_atom": 109}, {"atoms": "Si2–Si4", "group": "SiH₃", "length_ang": 2.355, "bond_order": 0.94, "charge": 0.32, "angle_from_the_leaving_atom": 109}], "highest_filled_eV": -9.575, "lowest_empty_eV": 0.987}, "etchant_with_its_waters": {"molecules": "HF + 3 H₂O", "highest_filled_eV": -11.694}}, "mechanism": "associative: the centre takes a new group, and the bond breaks afterwards", "lowest_path_found": [{"point": "the reactants' complex", "molecules": "Si₂CH₈O + HF + 3 H₂O", "free_energy_at_25_C_kJ_per_mol": {"ωB97M-V": 22.4, "PBE0-D3(BJ)": 16.8, "r²SCAN-D4": 18.0, "LC-ωPBE-D3(BJ)": 20.8, "CCSD(T)": 24.6, "ωB97M-V in C-PCM": 23.5}, "energy_without_thermal_terms_by_ωB97M-V_kJ_per_mol": -30.2, "centre": "Si2", "centre's_charge": 1.07, "centre's_neighbours": [{"atoms": "Si2–H5", "group": "H, which leaves", "length_ang": 1.492, "bond_order": 0.89, "charge": -0.18}, {"atoms": "Si2–C1", "group": "CH₃", "length_ang": 1.861, "bond_order": 0.89, "charge": -0.89, "angle_from_the_leaving_atom": 110}, {"atoms": "Si2–O3", "group": "OH", "length_ang": 1.671, "bond_order": 0.74, "charge": -0.9, "hydrogen_bonds_accepted": 1, "angle_from_the_leaving_atom": 109}, {"atoms": "Si2–Si4", "group": "SiH₃", "length_ang": 2.355, "bond_order": 0.95, "charge": 0.32, "angle_from_the_leaving_atom": 108}]}, {"point": "saddle 1", "what": "Between the two ends of its descents, Si2–F6 forms, H17 moves from O8 to O9 and H20 moves from F6 to O8.", "unstable_mode_per_cm": "445i", "that_mode_mostly_changes": ["O8–H17", "O9–H17"], "free_energy_at_25_C_kJ_per_mol": {"ωB97M-V": 67.5, "PBE0-D3(BJ)": 68.8, "r²SCAN-D4": 61.1, "LC-ωPBE-D3(BJ)": 67.7, "CCSD(T)": 84.1, "ωB97M-V in C-PCM": 75.0}, "energy_without_thermal_terms_by_ωB97M-V_kJ_per_mol": 14.7, "note": "By ωB97M-V, with the thermal terms, it lies under a neighbouring minimum, and so is no barrier from that side.", "centre": "Si2", "centre's_charge": 1.08, "centre's_neighbours": [{"atoms": "Si2–H5", "group": "H, which leaves", "length_ang": 1.482, "bond_order": 0.9, "charge": -0.19}, {"atoms": "Si2–C1", "group": "CH₃", "length_ang": 1.877, "bond_order": 0.86, "charge": -0.88, "angle_from_the_leaving_atom": 118}, {"atoms": "Si2–O3", "group": "OH", "length_ang": 1.78, "bond_order": 0.56, "charge": -0.91, "hydrogen_bonds_accepted": 1, "angle_from_the_leaving_atom": 90}, {"atoms": "Si2–Si4", "group": "SiH₃", "length_ang": 2.352, "bond_order": 0.94, "charge": 0.3, "angle_from_the_leaving_atom": 122}, {"atoms": "Si2–F6", "group": "F", "length_ang": 2.053, "bond_order": 0.26, "charge": -0.67, "hydrogen_bonds_accepted": 1, "angle_from_the_leaving_atom": 80}], "other_changing_bonds": [{"atoms": "F6–H20", "length_ang": 1.478, "bond_order": 0.17}, {"atoms": "O8–H17", "length_ang": 1.265, "bond_order": 0.37}, {"atoms": "O8–H20", "length_ang": 1.024, "bond_order": 0.66}, {"atoms": "O9–H17", "length_ang": 1.163, "bond_order": 0.47}]}, {"point": "intermediate 1", "what": "an adduct", "molecules": "Si₂CH₈OF⁻ + H₃O⁺ + 2 H₂O", "free_energy_at_25_C_kJ_per_mol": {"ωB97M-V": 68.1, "PBE0-D3(BJ)": 69.7, "r²SCAN-D4": 63.0, "LC-ωPBE-D3(BJ)": 69.4, "CCSD(T)": 83.8, "ωB97M-V in C-PCM": 77.3}, "energy_without_thermal_terms_by_ωB97M-V_kJ_per_mol": 10.0, "centre": "Si2", "centre's_charge": 1.1, "centre's_neighbours": [{"atoms": "Si2–H5", "group": "H, which leaves", "length_ang": 1.486, "bond_order": 0.89, "charge": -0.2}, {"atoms": "Si2–C1", "group": "CH₃", "length_ang": 1.88, "bond_order": 0.85, "charge": -0.88, "angle_from_the_leaving_atom": 118}, {"atoms": "Si2–O3", "group": "OH", "length_ang": 1.813, "bond_order": 0.52, "charge": -0.9, "hydrogen_bonds_accepted": 1, "angle_from_the_leaving_atom": 87}, {"atoms": "Si2–Si4", "group": "SiH₃", "length_ang": 2.36, "bond_order": 0.93, "charge": 0.29, "angle_from_the_leaving_atom": 125}, {"atoms": "Si2–F6", "group": "F", "length_ang": 1.924, "bond_order": 0.32, "charge": -0.67, "hydrogen_bonds_accepted": 1, "angle_from_the_leaving_atom": 83}]}, {"point": "saddle 2", "what": "Between the two ends of its descents, Si2–H5 breaks and H21 moves from O8 to H5.", "unstable_mode_per_cm": "906i", "that_mode_mostly_changes": ["H5–H21", "O8–H21"], "free_energy_at_25_C_kJ_per_mol": {"ωB97M-V": 71.0, "PBE0-D3(BJ)": 65.4, "r²SCAN-D4": 54.0, "LC-ωPBE-D3(BJ)": 74.5, "CCSD(T)": 79.4, "ωB97M-V in C-PCM": 76.8}, "energy_without_thermal_terms_by_ωB97M-V_kJ_per_mol": 26.1, "centre": "Si2", "centre's_charge": 1.31, "centre's_neighbours": [{"atoms": "Si2–H5", "group": "H, which leaves", "length_ang": 1.742, "bond_order": 0.39, "charge": -0.3}, {"atoms": "Si2–C1", "group": "CH₃", "length_ang": 1.875, "bond_order": 0.82, "charge": -0.9, "angle_from_the_leaving_atom": 90}, {"atoms": "Si2–O3", "group": "OH", "length_ang": 1.705, "bond_order": 0.68, "charge": -0.87, "hydrogen_bonds_accepted": 1, "angle_from_the_leaving_atom": 85}, {"atoms": "Si2–Si4", "group": "SiH₃", "length_ang": 2.345, "bond_order": 0.91, "charge": 0.31, "angle_from_the_leaving_atom": 79}, {"atoms": "Si2–F6", "group": "F", "length_ang": 1.726, "bond_order": 0.47, "charge": -0.66, "hydrogen_bonds_accepted": 0, "angle_from_the_leaving_atom": 172}], "other_changing_bonds": [{"atoms": "H5–H21", "length_ang": 1.057, "bond_order": 0.34}, {"atoms": "O8–H21", "length_ang": 1.174, "bond_order": 0.47}]}, {"point": "the products' complex", "molecules": "Si₂CH₇OF + H₂ + 3 H₂O", "free_energy_at_25_C_kJ_per_mol": {"ωB97M-V": -81.4, "PBE0-D3(BJ)": -71.0, "r²SCAN-D4": -82.5, "LC-ωPBE-D3(BJ)": -74.6, "CCSD(T)": -82.0, "ωB97M-V in C-PCM": -83.2}, "energy_without_thermal_terms_by_ωB97M-V_kJ_per_mol": -112.2, "centre": "Si2", "centre's_charge": 1.47, "centre's_neighbours": [{"atoms": "Si2–H5", "group": "H₂, which leaves", "length_ang": 3.827, "bond_order": 0, "charge": -0.0}, {"atoms": "Si2–C1", "group": "CH₃", "length_ang": 1.846, "bond_order": 0.85, "charge": -0.92}, {"atoms": "Si2–O3", "group": "OH", "length_ang": 1.646, "bond_order": 0.78, "charge": -0.91, "hydrogen_bonds_accepted": 1}, {"atoms": "Si2–Si4", "group": "SiH₃", "length_ang": 2.353, "bond_order": 0.92, "charge": 0.29}, {"atoms": "Si2–F6", "group": "F", "length_ang": 1.64, "bond_order": 0.6, "charge": -0.59, "hydrogen_bonds_accepted": 0}], "imaginary_modes_counted_as_real_per_cm": ["74i"]}], "barrier": {"at_25_C_kJ_per_mol": {"ωB97M-V": 71.0, "PBE0-D3(BJ)": 69.7, "r²SCAN-D4": 63.0, "LC-ωPBE-D3(BJ)": 74.5, "CCSD(T)": 84.1, "ωB97M-V in C-PCM": 77.3}, "range_over_the_methods_kJ_per_mol": 21.1, "that_range_as_percent_of_ωB97M-V's_barrier": 30, "by_ωB97M-V_it_runs": "from the separate reactants to saddle 2", "its_parts_by_ωB97M-V_kJ_per_mol": {"energy_in_a_vacuum": 36.6, "the_continuum": -10.5, "zero_point_energy": -2.8, "thermal_enthalpy": 0.5, "minus_T_times_entropy": 47.2}, "the_same_rise_by_the_structures'_B3LYP-D4_kJ_per_mol": 82.8}, "rates": [{"celsius": 25, "barrier_by_ωB97M-V_kJ_per_mol": 71.0, "log10_of_the_rate_per_second_with_1_mol_per_L_of_etchant": {"ωB97M-V": 0.4, "PBE0-D3(BJ)": 0.6, "r²SCAN-D4": 1.7, "LC-ωPBE-D3(BJ)": -0.3, "CCSD(T)": -1.9, "ωB97M-V in C-PCM": -0.7}, "log10_of_the_dilute_rate_constant_from_the_separate_reactants_by_ωB97M-V_L_per_mol_s": 0.4}, {"celsius": 80, "barrier_by_ωB97M-V_kJ_per_mol": 80.4, "log10_of_the_rate_per_second_with_1_mol_per_L_of_etchant": {"ωB97M-V": 1.0, "PBE0-D3(BJ)": 1.1, "r²SCAN-D4": 2.1, "LC-ωPBE-D3(BJ)": 0.5, "CCSD(T)": -1.1, "ωB97M-V in C-PCM": 0.0}}], "net_reaction": {"about": "That bond's reaction with the neutral reagent, between separate molecules in the continuum with no explicit water, each at 1 mol/L but for water, which is pure. Against eight measured equilibria, ωB97M-V's net reactions are 28 kJ/mol (109%) too favourable for the four in which HF replaces a borate's OH, and 6 (47%) off on average for the rest. Against the NBS tables (Wagman et al., J. Phys. Chem. Ref. Data 11, Suppl. 2, 1982), ωB97M-V in SMD hydrates a lone HF 14 kJ/mol (43%) too weakly, and a water 4 kJ/mol (16%) too strongly, which by itself makes the side with HF too high.", "smiles": "C[SiH](O)[SiH3] + F >> C[Si](O)(F)[SiH3] + [H][H]", "free_energy_at_25_C_kJ_per_mol": {"ωB97M-V": -121.9, "PBE0-D3(BJ)": -111.9, "r²SCAN-D4": -128.1, "LC-ωPBE-D3(BJ)": -116.5, "CCSD(T)": -119.6, "ωB97M-V in C-PCM": -126.5}, "energy_without_thermal_terms_by_ωB97M-V_kJ_per_mol": -118.5}, "starts_in_the_search": 9073, "series": ["Si(SiH₃)(OH)R–H, in which what changes is the group R on the centre", "Si(SiH₃)(CH₃)(OH)–H with each etchant"], "structures_ang": {"the separate cluster": ["C -1.124 0.175 1.415", "Si -0.576 0.082 -0.359", "O -1.131 -1.384 -0.948", "Si 1.766 0.214 -0.574", "H -0.683 -0.644 2.006", "H -2.222 0.112 1.487", "H -0.802 1.132 1.858", "H -1.189 1.190 -1.148", "H -0.926 -1.612 -1.867", "H 2.182 0.013 -1.990", "H 2.265 1.547 -0.134", "H 2.438 -0.826 0.253"], "the reactants' complex": ["C -2.671 0.955 0.531", "Si -0.880 1.384 0.799", "O -0.149 1.395 -0.703", "Si 0.195 -0.162 2.213", "H -0.766 2.741 1.409", "F 2.874 -1.458 -0.708", "O 0.758 -2.518 -1.125", "O -0.724 -0.697 -2.364", "O 2.523 1.251 -0.786", "H -3.217 0.979 1.489", "H -3.144 1.676 -0.156", "H -2.771 -0.055 0.102", "H 0.848 1.391 -0.732", "H 0.027 -1.554 1.711", "H -0.380 -0.101 3.586", "H 1.654 0.113 2.317", "H 1.961 -1.914 -0.875", "H 0.153 -1.862 -1.584", "H 0.326 -2.728 -0.281", "H -0.580 0.104 -1.802", "H -1.678 -0.868 -2.324", "H 2.929 1.640 0.004", "H 2.711 0.289 -0.721"], "saddle 1": ["C 2.622 0.715 1.344", "Si 0.975 0.437 0.487", "O 0.686 2.051 -0.207", "Si 1.053 -0.806 -1.507", "H -0.261 0.566 1.294", "F 0.864 -1.465 1.250", "O -1.776 1.613 -1.197", "O -1.551 -2.096 1.088", "O -2.826 -0.583 -0.316", "H 2.476 1.321 2.254", "H 3.300 1.278 0.680", "H 3.113 -0.227 1.629", "H -0.861 1.862 -0.884", "H 1.199 0.034 -2.735", "H -0.176 -1.626 -1.712", "H 2.201 -1.759 -1.515", "H -2.187 -1.271 0.371", "H 1.332 2.352 -0.864", "H -1.721 1.583 -2.165", "H -0.561 -1.852 1.182", "H -1.924 -2.088 1.984", "H -2.357 0.270 -0.632", "H -3.621 -0.307 0.170"], "intermediate 1": ["C 1.638 0.717 2.468", "Si 0.568 0.325 0.973", "O 0.537 1.973 0.219", "Si 1.671 -0.734 -0.825", "H -0.907 0.442 1.112", "F 0.245 -1.482 1.549", "O -1.365 1.809 -1.568", "O -1.913 -2.071 0.184", "O -2.148 -0.534 -1.815", "H 1.055 1.294 3.207", "H 2.496 1.342 2.171", "H 2.019 -0.188 2.963", "H -2.095 2.376 -1.272", "H 2.704 -1.704 -0.354", "H 2.377 0.214 -1.741", "H 0.739 -1.516 -1.689", "H -1.621 -0.921 -2.537", "H 1.385 2.299 -0.119", "H -0.619 1.936 -0.892", "H -1.091 -1.917 0.727", "H -1.859 -2.989 -0.125", "H -1.799 0.473 -1.662", "H -2.017 -1.145 -0.975"], "saddle 2": ["C -0.388 -1.435 -0.929", "Si -0.655 0.390 -1.261", "O 0.731 1.382 -1.315", "Si -2.760 1.366 -0.921", "H -0.613 0.695 0.454", "F -0.745 0.308 -2.983", "O 2.855 0.944 0.320", "O 0.955 0.220 1.968", "O 0.985 -2.412 2.233", "H -0.565 -2.052 -1.823", "H -1.054 -1.781 -0.121", "H 0.649 -1.603 -0.592", "H 2.153 1.172 -0.344", "H -3.674 1.455 -2.099", "H -2.593 2.754 -0.401", "H -3.483 0.600 0.136", "H 0.967 -0.780 2.087", "H 3.295 1.782 0.531", "H 0.635 -2.733 3.080", "H 1.792 0.471 1.461", "H 0.116 0.452 1.180", "H 0.391 -2.783 1.560", "H 1.006 1.589 -2.222"], "the products' complex": ["C 2.597 0.226 1.731", "Si 1.072 0.832 0.887", "O 1.132 0.369 -0.691", "Si -0.964 0.187 1.874", "H -1.807 3.062 -0.289", "F 1.104 2.472 0.917", "O -1.077 0.650 -2.123", "O -1.843 -1.889 -1.475", "O 0.810 -2.431 -0.934", "H 2.613 -0.876 1.737", "H 3.498 0.586 1.207", "H 2.632 0.578 2.775", "H 0.319 0.529 -1.259", "H -1.057 0.695 3.269", "H -1.050 -1.296 1.908", "H -2.118 0.713 1.101", "H -2.169 -2.422 -2.215", "H -1.659 1.303 -1.704", "H 1.317 -2.814 -1.666", "H -0.919 -2.201 -1.316", "H -1.481 -0.234 -1.926", "H 1.081 -1.488 -0.900", "H -2.030 3.448 -0.907"]}, "run_times": ["search by a learned potential (OrbMol-v2) plus a model of solvation, 4 runs (11 to 23 atoms): 20 to 1,114 s each on 16 vCPUs (AMD EPYC).", "convergence of saddles, with the descents to their ends, by B3LYP-D4 in C-PCM water, in PySCF, 3 runs (23 atoms): 510 to 727 s each on 8 vCPUs (AMD EPYC).", "relaxation of the lowest candidates by B3LYP-D4 in C-PCM water, in PySCF, 4 runs (23 atoms): 86 to 380 s each on 8 vCPUs (AMD EPYC).", "vibrations by B3LYP-D4 in C-PCM water, in PySCF, 5 runs (23 atoms): 329 to 428 s each on 16 vCPUs (AMD EPYC, Intel Xeon).", "def2-TZVPD single points in PySCF, in four functionals in SMD water, and in ωB97M-V also in C-PCM and a vacuum, 12 runs (2 to 23 atoms): 5 to 522 s each on 4 vCPUs (AMD EPYC, Intel Xeon).", "relaxation of the lowest candidates by B3LYP-D4 in C-PCM water, in PySCF, 5 runs (2 to 12 atoms): 12 to 203 s each on 4 vCPUs (AMD EPYC).", "vibrations by B3LYP-D4 in C-PCM water, in PySCF, 5 runs (2 to 12 atoms): 4 to 194 s each on 4 vCPUs (AMD EPYC).", "search by a learned potential (OrbMol-v2) plus a model of solvation, 2 runs (2 atoms): 11 to 13 s each on 4 vCPUs (AMD EPYC)."]}